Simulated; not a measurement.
{"formula": "Co2NiPd", "space_group": "P4/nmm", "property": "Bader charges", "method": {"name": "r²SCAN, with Bader's analysis of the density", "program": "our DFT code", "known_error": "In our tests on over 100 crystals, our DFT code's and VASP's mean charges of an element differed by 0.01 e in the median, and by about 0.3 e at most, in perchlorates, where our DFT code's match a calculation with all the electrons."}, "notes": ["Sites are numbered by element in the order of the structure's list, and are given only where an element's atoms differ by 0.05 e or more.", "A Bader charge is not an oxidation state: in a salt it's usually smaller, and in an alloy it also counts how the atoms share the space.", "Our own script averages the atoms' charges, and gives any maximum of the density on a bond between two like atoms of a non-metal or metalloid to those atoms.", "Electrons between the atoms, as in an electride, count as an atom's unless the density has a maximum there.", "The remaining notes are on the crystal's structure and ground state.", "r²SCAN puts the magnetic metals Cr, Fe and Co too low in energy beside many of their compounds, so one that has been made can seem unstable, most of all where that element is among its competing phases.", "r²SCAN can give a metal moments that are too large, or that the real one lacks, and can choose the wrong order."], "structure": {"origin_choice": 2, "cell": {"a": 2.572, "c": 14.329}, "sites": [["Co", "2c", 0.25, 0.25, 0.0565], ["Co", "2c", 0.25, 0.25, 0.2922], ["Ni", "2c", 0.25, 0.25, 0.826], ["Pd", "2c", 0.25, 0.25, 0.5759]], "relaxed_in": "r²SCAN", "starting_structure": "a calculated one from the Alexandria database"}, "values": {"mean_charges_e": {"Co": 0.19, "Ni": -0.16, "Pd": -0.21}, "charges_of_unlike_sites_e": {"Co1": 0.07, "Co2": 0.3}, "mean_basin_volumes_Å3": {"Co": 10.8, "Ni": 11.4, "Pd": 14.5}}, "ground_state": {"method": "r²SCAN", "program": "our DFT code", "energy_above_hull_meV_per_atom": 64, "magnetic_order": "ferromagnetic"}, "run_times": {"this_property": ["Our DFT code, r²SCAN single point with Bader charges (8 atoms, 900 k-points, spin-polarised): 2.9 min on 4 vCPUs (Intel Xeon)."]}}